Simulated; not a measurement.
{"formula": "Sc6HfIn", "space_group": "P4/mmm", "property": "Bader charges", "method": {"name": "r²SCAN, with Bader's analysis of the density", "program": "our DFT code", "known_error": "In our tests on over 100 crystals, our DFT code's and VASP's mean charges of an element differed by 0.01 e in the median, and by about 0.3 e at most, in perchlorates, where our DFT code's match a calculation with all the electrons."}, "notes": ["Sites are numbered by element in the order of the structure's list, and are given only where an element's atoms differ by 0.05 e or more.", "A Bader charge is not an oxidation state: in a salt it's usually smaller, and in an alloy it also counts how the atoms share the space.", "Our own script averages the atoms' charges, and gives any maximum of the density on a bond between two like atoms of a non-metal or metalloid to those atoms.", "Electrons between the atoms, as in an electride, count as an atom's unless the density has a maximum there.", "The values leave out spin–orbit coupling."], "caution": "The crystal's structure or ground state is in some doubt; see the notes after the results.", "structure": {"cell": {"a": 4.537, "c": 9.165}, "sites": [["Sc", "1a", 0, 0, 0], ["Sc", "1b", 0, 0, 0.5], ["Sc", "4i", 0, 0.5, 0.2458], ["Hf", "1c", 0.5, 0.5, 0], ["In", "1d", 0.5, 0.5, 0.5]], "relaxed_in": "r²SCAN", "starting_structure": "a calculated one from the Alexandria database"}, "values": {"mean_charges_e": {"Sc": 0.84, "Hf": -2.72, "In": -2.31}, "charges_of_unlike_sites_e": {"Sc1": 1.03, "Sc2": 0.1, "Sc3": 0.98}, "mean_basin_volumes_Å3": {"Sc": 17.2, "Hf": 44.7, "In": 40.9}}, "ground_state": {"method": "r²SCAN", "program": "our DFT code", "energy_above_hull_meV_per_atom": 69, "magnetic_order": "none", "kind_of_order_is_decided_in_this_method": false}, "notes_on_the_results": {"notes": ["The remaining notes are on the crystal's structure and ground state.", "The magnetic order is undecided, since the lowest states are too close to rank with confidence."]}, "run_times": {"this_property": ["Our DFT code, r²SCAN single point with Bader charges (8 atoms, 486 k-points): 33 s on 4 vCPUs (AMD EPYC)."]}}